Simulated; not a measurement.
{"formula": "La2CoPtO6", "space_group": "P2_1/c", "property": "orbital make-up of the electronic states", "method": {"name": "r²SCAN+U (U = 2.3 eV on Co), with Löwdin's projections of the states", "program": "our DFT code", "known_error": "In our tests on eleven compounds of Cr to Ni, VASP's U, which acts on other orbitals than our DFT code's, gave the d states 1 to 9 points more of the valence edge, in one made the lowest empty state another band's, and moved the d states' centre up by up to 0.4 eV and the anion's p down by up to 0.6 in the five where those were compared, while another choice of orbitals often changes a share by 10 to 60% of itself."}, "notes": ["Our DFT code projects the states on free atoms' orbitals, made orthogonal by Löwdin's method, and our own script averages over energy, so counts and shares are approximate.", "A shell's centre is the mean energy of the middle 80% of its filled states, over all its element's atoms, and its marks are the means around their 10% and 90% points. Its count includes its share of the bonds, so a formally empty shell has one too.", "What a shell has below the lowest energy that is counted, as in the 2s bands of N, O and F, is left out, so its count can be short.", "Energies are from the valence-band top, and states are counted down to −12 eV. A shell may have gaps between its marks, so its centre is a mean and needn't be a level. Weight in a distant band can pull a mark far out, and the centre too.", "The U lowers the filled states of the shell that it acts on and raises the empty ones, so these figures depend on its size.", "The shares of the highest filled and the lowest empty state are means over any states that are degenerate with them. Those within 0.3 eV can differ, since a flatter band nearby can outweigh that state.", "The rest of the states lies in shells that aren't named, such as most elements' outer s, or in no orbital, as between the atoms. Most metals' empty p shells aren't projected on, so their neighbours' counts and shares take in part of that weight.", "The d shell of La is wide enough to take in part of the neighbours' states, so its weight in the filled states can be too high.", "The f shell of La is empty in the free atom, so its count is mixed in from other states, and its weight in the filled states depends much on the projection.", "These states are calculated without spin–orbit coupling, which would split Pt 5d.", "The remaining notes are on the crystal's structure and ground state.", "In our tests on oxides, the gap in r²SCAN with a U missed measured ones by 0.5 eV on average, and was about as often too wide as too narrow.", "r²SCAN+U can choose the wrong magnetic order, or give one to a crystal that really has none."], "caution": "The crystal's structure or ground state is in some doubt; see the notes after the results.", "structure": {"cell": {"a": 5.576, "b": 5.719, "c": 9.689, "beta": 125.13}, "sites": [["La", "4e", 0.2385, 0.0481, 0.7501], ["Co", "2a", 0, 0, 0], ["Pt", "2d", 0.5, 0, 0.5], ["O", "4e", 0.1611, 0.2022, 0.4543], ["O", "4e", 0.251, 0.7105, 0.4518], ["O", "4e", 0.3403, 0.024, 0.2522]], "relaxed_in": "r²SCAN+U (U = 2.3 eV on Co)", "starting_structure": "a calculated one from the Open Quantum Materials Database"}, "values": {"filled_shells": {"La 5d": {"electrons_per_atom": 1.1, "centre_eV": -3.56, "lower_mark_eV": -5.8, "upper_mark_eV": -1.1}, "La 4f": {"electrons_per_atom": 0.2, "centre_eV": -2.49, "lower_mark_eV": -5.0, "upper_mark_eV": -0.6}, "Co 3d": {"electrons_per_atom": 7.1, "centre_eV": -2.95, "lower_mark_eV": -5.6, "upper_mark_eV": -0.6}, "Pt 5d": {"electrons_per_atom": 7.6, "centre_eV": -3.75, "lower_mark_eV": -6.3, "upper_mark_eV": -0.4}, "O 2p": {"electrons_per_atom": 4.9, "centre_eV": -3.14, "lower_mark_eV": -5.9, "upper_mark_eV": -0.9}}, "shares_within_0.3_eV_of_the_valence_band_top_percent": {"O 2p": 48, "Pt 5d": 28, "Co 3d": 18, "La 5d": 3, "La 4f": 1, "the rest": 3}, "shares_within_0.3_eV_of_the_conduction_band_bottom_percent": {"Pt 5d": 43, "O 2p": 31, "Co 3d": 8, "La 5d": 3, "La 4f": 2, "the rest": 13}, "shares_of_the_highest_filled_state_percent": {"O 2p": 48, "Co 3d": 27, "Pt 5d": 20, "La 5d": 1, "La 4f": 1, "the rest": 2}, "shares_of_the_lowest_empty_state_percent": {"Pt 5d": 45, "O 2p": 31, "La 5d": 4, "Co 3d": 3, "La 4f": 1, "the rest": 17}}, "ground_state": {"method": "r²SCAN+U", "program": "our DFT code", "energy_above_hull_meV_per_atom": 0, "magnetic_order": "antiferromagnetic"}, "notes_on_the_results": {"notes": ["The remaining notes are on the crystal's structure and ground state.", "The electrons with a U may settle in several states, and this is the lowest that a search found in this cell."]}, "run_times": {"this_property": ["Our DFT code, r²SCAN+U single point with density of states (40 atoms, 45 k-points, 360-point k-mesh for the density of states, spin-polarised): 2.4 min on 16 vCPUs (AMD EPYC)."]}}